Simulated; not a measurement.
{"formula": "Ir6Sn5B2", "space_group": "P-62m", "property": "surface energy and work function", "of": {"face": "(1 1 -2 0)", "terminations": ["Sn, with 2 Sn at 0.70 Å beneath it as cut", "Sn2B2, with 4 Ir at 0.84 Å beneath it as cut"]}, "method": {"name": "r²SCAN on a slab", "program": "dft", "known_error": "In our r²SCAN tests, work functions were 0.2 eV too low on average and up to 0.7 (37 faces of 16 crystals), and five elements' mean surface energies within 21% of measurement; compounds' are untested."}, "notes": ["The surface stress is rough: in our test on one face of a metal, it went from 0.8 to 1.9 N/m with the mesh and the thickness.", "The cut breaks 15.5 Ir–Sn (2.69 to 2.87 Å), 6.2 Ir–B (2.18 to 2.21 Å), 6.2 Ir–Ir (2.92 Å) and 3.1 Sn–B (2.68 Å) bonds per nm², besides 12.4 Sn–Sn (3.46 Å) contacts, for the two new faces together.", "The slab's two sides differ, so its energy and stress are their means, and any pair of numbers is in the order of the terminations.", "The slab is bare and stoichiometric. A learned potential (PET-OMat) chose its cut and starting positions, from which r²SCAN relaxed it, with its middle held. A reconstruction may have been missed, and no other thickness was tried.", "The values leave out spin–orbit coupling."], "values": {"mean_surface_energy_J_per_m2": 1.21, "work_function_eV": [4.54, 4.6], "mean_tensile_surface_stress_averaged_over_directions_N_per_m": 0.9, "outer_atoms_move_out_from_slab_middle_A": [{"Sn": 0.02}, {"Sn": -0.2, "B": {"least": -0.65, "greatest": -0.23}}]}, "structure": {"cell": {"a": 6.645, "c": 5.611}, "sites": [["Ir", "6i", 0.2536, 0, 0.2456], ["Sn", "2c", "1/3", "2/3", 0], ["Sn", "3g", 0.597, 0, 0.5], ["B", "1a", 0, 0, 0], ["B", "1b", 0, 0, 0.5]], "relaxed_in": "r²SCAN", "starting_structure": "a measured one from the Crystallography Open Database", "slab": {"atoms": 52, "thickness_A": 13.3, "surface_cell": {"a": 5.61, "b": 11.51, "gamma": 90.0}}}, "ground_state": {"method": "r²SCAN", "program": "dft", "energy_above_hull_meV_per_atom": 0, "magnetic_order": "none"}, "notes_on_the_results": {"notes": ["Another cut of this face gives 1.24 J/m², as the mean of its two sides."]}, "run_times": {"this_property": ["The learned potential PET-OMat, first guess at the structure, which DFT may not use (13 atoms): 13 s on 4 vCPUs (AMD EPYC).", "The learned potential PET-OMat, screening and relaxations of candidate slabs, 3 runs (at most 112 atoms): from 94 s (1 face) to 4.5 min (12 faces) on 16 vCPUs (AMD EPYC), summing to 8.0 min.", "r²SCAN relaxation in a fixed cell, 5 runs (cell with vacuum): from 57 s (26 atoms, 42 k-points, 5 steps) to 4.6 min (78 atoms, 15 k-points, 6 steps) on 16 vCPUs (AMD EPYC), summing to 13 min.", "r²SCAN single point, 10 runs: from 30 s (13 atoms, 1,000 k-points) to 5.6 min (78 atoms, 35 k-points, cell with vacuum) on 16 vCPUs (AMD EPYC), summing to 22 min.", "Together these used 12 vCPU-hours.", "These runs were for 5 cuts of its faces together."]}}